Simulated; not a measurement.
{"formula": "PbSe", "space_group": "Fm-3m", "property": "point defect", "of": {"defect": "Se vacancy"}, "method": {"name": "r²SCAN+rVV10 supercell at one k-point, searched from several starting structures in PBEsol, corrected for its size, and set against HSE06's band edges, with the energies of the states that are stable or nearly so from a larger supercell of 128 atoms", "program": "VASP 6.6.1, with our DFT code for the band edges and the permittivity, and pydefect 0.10.1 for the correction", "known_error": "Seven anion vacancies' levels were 0.6 eV from measured ones on average; formation energies were 0.5 eV off for Schottky and Frenkel pairs, nearly all in halides, and a like calculation of neutral oxygen vacancies was 0.8 eV off; those tests had no larger supercell."}, "notes": ["Charges from +2 to 0 were calculated, in a supercell of 54 atoms whose images lie 13.0 Å apart. There, at one mean-value k-point, away from Γ, VASP relaxed seven defect structures with PBEsol, and then, with r²SCAN+rVV10, the best at each charge that the defect held. A relaxation stops, often at its first step in the second functional, once it is predicted to gain under 4 meV more in the first or 8 meV in the second, and that gain is counted. One that runs out of steps may have up to 50 meV left. The size correction (after Kumagai and Oba) uses a static permittivity of over 200.", "The remaining notes are on the crystal's structure and ground state.", "Without spin–orbit coupling, the gap in r²SCAN+rVV10 of a compound of Pb, Bi or Po can be far wider than the real one, as it is in PbTe and Bi₂Te₃.", "With spin–orbit coupling a gap in r²SCAN+rVV10 is usually too narrow, so it needn't be nearer the real one than the gap without."], "caution": "Some of these results are doubtful; see the notes after them.", "values": {"host_band_gap_eV": 0.72, "stable_charges": [2, 0], "further_charges_may_be_stable": true, "transition_levels": [{"charges": "+2/0", "above_valence_band_eV": 0.6, "below_conduction_band_eV": 0.12}], "formation_energy_with_fermi_level_at_valence_band_top_eV": {"+2": 0.14, "+1": 0.74, "0": 1.33}, "formation_energy_with_fermi_level_in_mid_gap_eV": 0.86, "growth_for_these_energies": {"favours_the_defect": "most", "chemical_potentials_from_elements_at_0_K_eV": {"Se": -1.34}, "in_equilibrium_with": ["elemental Pb"]}, "opposite_growth": {"chemical_potentials_from_elements_at_0_K_eV": {"Se": 0.0}, "in_equilibrium_with": ["elemental Se"], "adds_to_formation_energy_eV": 1.34}}, "structure": {"cell": {"a": 6.14}, "sites": [["Pb", "4a", 0, 0, 0], ["Se", "4b", 0.5, 0.5, 0.5]], "relaxed_in": "r²SCAN+rVV10", "starting_structure": "a measured one from the Crystallography Open Database"}, "ground_state": {"method": "r²SCAN+rVV10", "program": "our DFT code", "energy_above_hull_meV_per_atom": 0, "magnetic_order": "none"}, "notes_on_the_results": {"notes": ["Aligned by the mean electrostatic potential, HSE06's valence-band top lies 0.11 eV below r²SCAN+rVV10's, and its conduction-band bottom 0.04 eV above r²SCAN+rVV10's, whose gap is 0.57 eV with the supercell's settings. Spin–orbit coupling is left out, and may narrow that gap by up to about 1 eV. Unless it is said below, a deep level stays put while those edges move, so its depth changes by that edge's shift.", "With r²SCAN+rVV10, VASP also relaxed the states that are stable or nearly so in a larger supercell, of 128 atoms whose images lie 17.4 Å apart, and corrected them likewise. That changed their energies by −0.12 eV at +2, +0.09 eV at +1 and +0.28 eV at 0. The results include those changes, while the structures and any other state's energy are the first cell's. Counting from the valence-band top, the first cell alone gave (+2/+1) at 0.39 eV; (+1/0) at 0.40 eV. A still larger cell might move the formation energy by up to as much again, either way.", "The level (+2/0) takes more than one electron at once, but there the charge +1 lies 0.01 eV higher, so near that a negative U isn't shown.", "At a charge of +2, its 6 nearest Pb (at first 3.07 Å away) move about 0.15 Å outwards. At a charge of 0, its 6 nearest Pb (at first 3.07 Å away) move about 0.1 Å inwards.", "No run was made at a negative charge, since the search stops where PBEsol shows no level of the defect's own for more electrons, so such a state isn't ruled out.", "The remaining notes are on the crystal's structure and ground state.", "An estimate puts this formula's other structure higher. It rests on a stored DFT result in our DFT code's r²SCAN+rVV10."]}, "run_times": {"this_property": ["Our DFT code, r²SCAN single point, 2 runs (2 atoms): 3 s (6×6×6 k-mesh) and 5 s (9×9×9 k-mesh) on 4 vCPUs.", "Our DFT code, r²SCAN single point with band energies, 3 runs (2 atoms, 7×7×7 k-mesh): from 3 s (bands at 3 k-points) to 5 s (bands at 4 k-points) on 4 vCPUs, summing to 13 s.", "Our DFT code, HSE06 single point (2 atoms, 6×6×6 k-mesh): 5 s on 16 vCPUs (AMD EPYC).", "Our DFT code, r²SCAN DFPT Γ-point phonons, permittivity and Born charges with their ground state (2 atoms, 9×9×9 k-mesh, 9×9×9 k-mesh for the density and further k-points of its own for the field's response): 30 s on 4 vCPUs (Intel Xeon).", "Our DFT code, r²SCAN DFPT Γ-point phonons with their ground state (2 atoms, 14×14×14 k-mesh): 6 s on 16 vCPUs (AMD EPYC).", "pydefect, finite-size charge corrections, 8 runs: 2 s each on 4 vCPUs, summing to 16 s.", "Its runs, timed or not, include those on the perfect crystal, and any on an element, but not those behind its hull of competing phases."]}}